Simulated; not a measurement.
{"formula": "Zn2GeSiP4", "space_group": "I-4", "property": "point defect", "of": {"defect": "Li on Zn's site", "site": ["Zn", "2c", 0, 0.5, 0.25]}, "method": {"name": "HSE06 supercell at one k-point, with the atoms held where r²SCAN left them after a search in PBEsol, and corrected for its size", "program": "VASP 6.6.1, with our DFT code for the band gap and the permittivities, and pydefect 0.10.1 for the correction"}, "notes": ["Only the nearest neighbours are listed, so longer bonds may be left out.", "A shallow level's depth isn't the hybrid's own, since the model takes its mass and permittivity from the study in r²SCAN.", "The remaining notes are on the crystal's structure and ground state.", "The gap in r²SCAN is typically 20 to 30% too narrow, by our tests."], "caution": "Some of these results are doubtful; see the notes after them.", "structure": {"cell": {"a": 5.413, "c": 10.595}, "sites": [["Zn", "2a", 0, 0, 0], ["Zn", "2c", 0, 0.5, 0.25], ["Ge", "2b", 0, 0, 0.5], ["Si", "2d", 0, 0.5, 0.75], ["P", "8g", 0.2395, 0.2563, 0.6277]], "relaxed_in": "r²SCAN", "starting_structure": "a calculated one from the Open Quantum Materials Database"}, "values": {"host_band_gap_eV": 1.89, "stable_charges": [0, -1], "transition_levels": [{"charges": "0/-1", "above_valence_band_eV": 0.04, "below_conduction_band_eV": 1.85, "kind": "shallow acceptor"}]}, "ground_state": {"method": "r²SCAN", "program": "our DFT code", "energy_above_hull_meV_per_atom": 0, "magnetic_order": "none"}, "notes_on_the_results": {"notes": ["Charges from +1 to −1 were calculated, in a supercell of 48 atoms whose images lie 10.1 Å apart. There, at one mean-value k-point, away from Γ, VASP relaxed eight defect structures with PBEsol, and then, with r²SCAN, the best at each charge that the defect held. A relaxation stops, often at its first step in the second functional, once it is predicted to gain under 4 meV more in the first or 8 meV in the second, and that gain is counted. One that runs out of steps may have up to 50 meV left. The size correction (after Kumagai and Oba) uses a static permittivity of 11.7 to 11.9 by axis. Of two sites it is on the one that is lowest at a charge of −1, by 0.05 eV in PBEsol. Its other charges were started only there, and on another site its levels may differ.", "VASP then ran HSE06 on two of the defect's structures and on the perfect cell, with the atoms held. Those are the states that were stable in r²SCAN or might become so, and the hybrid hasn't tested any other charge. The valence-band top is the perfect cell's highest level, moved by r²SCAN's step from its k-point to the true top, and the gap of 1.9 eV is HSE06's by our DFT code.", "As the Fermi level rises through the gap, the defect's charge goes from 0 to −1. (0/−1) is shallow: no deeper state of its hole was found, and a hydrogen-like model with a calculated band mass of 0.37 free-electron masses binds it by roughly 0.036 eV. No positive state was found to be stable in the gap.", "Counting from the valence-band top, the study from r²SCAN's energies, in the same gap, has (0/−1) shallow, about 0.036 eV from the valence-band top by a hydrogen-like model.", "At a charge of −1, it has 4 P at 2.38 Å, where Zn had 4 P at 2.36 Å.", "In HSE06 some of the charge is in a band at a charge of 0, so that state is left out.", "These further numbers aren't settled. A state at a charge of 0 isn't counted, since some of the charge is in a band. If it is counted, then by HSE06's own states, at 0 and −1, (0/−1) lies 0.12 eV above the valence-band top. The energy of so spread a hole depends on the cell. At its one k-point, the perfect crystal's highest filled level lies 0.24 eV below the valence-band top, and the hole gains up to 0.14 eV by exchange with itself."], "on_the_method": {"known_error": "Only two deep acceptors' levels were checked, which were 0.06 and 0.13 eV deeper than measured."}}, "run_times": {"this_property": ["Our DFT code, r²SCAN single point (8 atoms, 75 k-points): 7 s on 4 vCPUs (AMD EPYC).", "Our DFT code, HSE06 single point with band energies, 2 runs (8 atoms, 5×5×5 k-mesh): 62 s (bands at 1 k-point) and 91 s (bands at 3 k-points) on 16 vCPUs (AMD EPYC).", "Our DFT code, r²SCAN single point with band energies (8 atoms, 128 k-points, bands at 4 k-points): 10 s on 4 vCPUs (AMD EPYC).", "Our DFT code, r²SCAN DFPT Γ-point phonons, permittivity and Born charges with their ground state (8 atoms, 5×5×5 k-mesh, further k-points of its own for the field's response): 27 s on 16 vCPUs (AMD EPYC).", "pydefect, finite-size charge corrections, 8 runs: 2 s each on 4 vCPUs (Intel Xeon), summing to 16 s.", "Its runs, timed or not, include those on the perfect crystal, and the semilocal search for the defect's structures."]}}